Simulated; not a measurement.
{"formula": "TlEr2Cu3S5", "space_group": "Cmcm", "property": "Bader charges", "method": {"name": "r²SCAN, with Bader's analysis of the density", "program": "our DFT code", "known_error": "In our tests on ten compounds of lanthanides with 4f in the core, our DFT code's charge on the lanthanide was 0.03 to 0.08 e higher than VASP's, and no other element's differed by more."}, "notes": ["Sites are numbered by element in the order of the structure's list, and are given only where an element's atoms differ by 0.05 e or more.", "A Bader charge is not an oxidation state: in a salt it's usually smaller, and in an alloy it also counts how the atoms share the space.", "Our own script averages the atoms' charges, and gives any maximum of the density on a bond between two like atoms of a non-metal or metalloid to those atoms.", "The values leave out spin–orbit coupling.", "The remaining notes are on the crystal's structure and ground state.", "Er is calculated as trivalent, with its 4f electrons held in the core, so their moment and levels are left out. Its PAW file is pslibrary's, regenerated with an added f projector that was set by agreement with VASP.", "r²SCAN puts Cu's and Ag's filled d levels too high, so such a compound's gap is typically 0.6 to 1.1 eV too narrow, and can close.", "The ground state's values with spin–orbit coupling are our DFT code's without it, plus the changes that VASP finds in r²SCAN, since our DFT code can't add it with our PAW files that hold 4f electrons in the core."], "values": {"mean_charges_e": {"Tl": 0.67, "Er": 1.91, "Cu": 0.47, "S": -1.18}, "charges_of_unlike_sites_e": {"S1": -1.14, "S2": -1.22, "S3": -1.16}, "mean_basin_volumes_Å3": {"Tl": 28.0, "Er": 14.2, "Cu": 13.5, "S": 24.3}}, "structure": {"cell": {"a": 3.896, "b": 13.742, "c": 16.3}, "sites": [["Tl", "4c", 0, 0.0697, 0.25], ["Er", "8f", 0, 0.1922, 0.5935], ["Cu", "4c", 0, 0.3527, 0.25], ["Cu", "8f", 0, 0.4172, 0.5376], ["S", "4c", 0, 0.7606, 0.25], ["S", "8f", 0, 0.1673, 0.0699], ["S", "8f", 0, 0.4386, 0.1143]], "relaxed_in": "r²SCAN", "starting_structure": "a calculated one from the Materials Project"}, "ground_state": {"method": "r²SCAN", "program": "our DFT code", "energy_above_hull_meV_per_atom": 0, "magnetic_order_without_4f_moments": "none"}, "run_times": {"this_property": ["Our DFT code, r²SCAN single point with Bader charges (22 atoms, 96 k-points): 54 s on 4 vCPUs (AMD EPYC)."]}}